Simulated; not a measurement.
{"formula": "InN", "space_group": "P6_3mc", "property": "relaxed structure and ground state", "method": {"name": "LAK", "program": "VASP 6.6.1", "in_general": "The crystal is relaxed with density functional theory in VASP, a plane-wave PAW code, using LAK, a meta-GGA functional, with spin. DFT starts from a learned potential's guess (PET-MAD or PET-OMat) where that lies near the starting structure, and from the starting structure too where the guess goes far. A few collinear magnetic orders are tried wherever a moment survives, and the relaxation keeps the starting symmetry unless such an order lowers it. All this is at 0 K, for perfectly ordered crystals, without zero-point energy, spin–orbit coupling, a Hubbard U or long-range dispersion forces. VASP gives the energies, forces and stresses, and our own optimiser moves the atoms and the cell, with the stress corrected for the finite cutoff."}, "structure": {"cell": {"a": 3.589, "c": 5.787}, "sites": [["In", "2b", "1/3", "2/3", 0], ["N", "2b", "1/3", "2/3", 0.3796]], "relaxed_in": "LAK", "starting_structure": "a measured one from the Crystallography Open Database", "before_relaxation": {"space_group": "P6_3mc", "cell": {"a": 3.533, "c": 5.693}, "sites": [["In", "2b", "1/3", "2/3", 0], ["N", "2b", "1/3", "2/3", 0.375]]}}, "values": {"volume_Å3_per_atom": 16.14, "density_g_per_cm3": 6.63, "formation_energy_eV_per_atom": -0.152, "band_gap_eV": 0.22, "least_direct_gap_eV": 0.22, "magnetic_order": "none"}, "measured": ["Measured at an unlisted temperature: a = 3.533 Å and c = 5.693 Å (Juza and Hahn, Zeitschrift für anorganische und allgemeine Chemie, 1938; COD 1010169). Cells that old were often given in kX units, and so may be 0.2% too short. The relaxed volume is 4.9% larger. In the measured cell, the relaxed fractional coordinates put every atom within 0.02 Å of its measured place."], "notes_on_the_results": {"notes": ["Relaxed InN: space group P6_3mc, 4 atoms in the primitive cell, 16.14 Å³ per atom, 6.63 g/cm³", "Neighbours: In has 4 N (3 at 2.19 and 1 at 2.20 Å) [InN₄ tetrahedron]. N has 4 In (3 at 2.19 and 1 at 2.20 Å). The shortest In–In distance is 3.56 Å.", "Formation energy: −0.152 eV per atom, from tetragonal In (space group I4/mmm) and N₂ molecules.", "Magnetism: no moments survive from a start with parallel spins.", "Band gap (LAK): 0.22 eV, direct, at Γ."]}, "run_times": {"this_calculation": ["VASP, LAK single point, 2 runs (4 atoms): 52 s (405 k-points) and 56 s (100 k-points, spin-polarised, light settings) on 4 vCPUs (AMD EPYC).", "The learned potential PET-OMat, finite-difference Hessian to precondition DFT's relaxation (4 atoms): 11 s on 4 vCPUs (AMD EPYC).", "VASP, LAK relaxation (4 atoms, 196 k-points, 3 steps): 2.3 min on 4 vCPUs (AMD EPYC).", "VASP, LAK single point with band energies (4 atoms, 405 k-points, bands at 161 k-points): 3.1 min on 4 vCPUs (AMD EPYC).", "Together these used 30 vCPU-minutes."]}}